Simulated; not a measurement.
{"property": "core-level binding energies and their shifts (XPS)", "molecule": "BrF3", "molecule_name": "bromine trifluoride", "structure_from": "One conformer of a single free molecule, which r²SCAN+rVV10 in our DFT code relaxed from the learned potential OrbMol's. Some such vapours are largely dimers, and some of these compounds may never have been made.", "series": ["Core levels of fluorinating gases, as free molecules, changing the gas", "Core levels of the compounds MF3, as free molecules, changing the central atom M"], "definition": "A binding energy is the energy that takes one electron out of that atom's core shell, with the other electrons relaxed and the nuclei held, as in the main line of an X-ray photoelectron spectrum (XPS). It counts from the vacuum level. A shift is this line less the other, so that a positive one is a higher binding energy. Its initial-state part is the change in the depth of the shell's Kohn–Sham level without a hole, and its final-state part is the rest, which is negative where the hole is better screened. Satellites, multiplets and vibrations are left out.", "method": "Plane-wave PAW DFT in VASP 6.6.1, in r²SCAN, HSE06, RPBE and PBEsol, all on that one structure, with a cutoff of 450 eV, real-space projectors, Gaussian smearing of 0.05 eV and a cube 14 Å wide, with the Coulomb kernel cut off. The PAW files are Br_GW and F. Each energy is the difference of two self-consistent total energies, with and without the hole (ΔSCF). The hole is spherical and has no spin, and the rest of the core is frozen. The runs have no spin. The electron leaves the molecule. With a hole the bands' fillings are held, with few or no empty bands, so VASP's warnings of too few bands and of their order are expected. The energy is minimised until a step gains under 3 meV, or for at most 40 steps (twice, if those still gain over 30), in PBEsol from the ground state's orbitals, and then in each other functional from the last one's. That aims at the state which grows out of the ground state, though where the hole pulls an empty level down, electrons can drift into it. Charges are Bader's, from critic2, and count the hole's own. They're only a rough guide to a shift, since a hole makes its atom's basin swell, and the border between two atoms of one element moves easily.", "scale": "The calculation gives only differences, so each functional is made to match one measured line of each element, which no shift depends on: Br 3d5/2 at 77.36 eV in HBr gas (as given by Beach, 1985); F 1s at 694.31 eV in HF gas (as given by Beach, 1985).", "known_errors": "Our lab check was on free molecules. r²SCAN missed 90 measured shifts between two gases or two atoms of one by 0.14 eV on average, or 7% of their mean size (HSE06 by 0.16 eV, RPBE by 0.21 eV and PBEsol by 0.17 eV), and by 0.8 at most, and had the right sign in 86 of the 86 of 0.2 eV or more. That met our own marks. On the molecules by which we chose the PAW files, r²SCAN's shifts differed on average from those of all-electron PySCF, whose whole core relaxes, by 0.08 eV for Br (3%; 4 molecules; 0.01 eV in the final-state part alone) and 0.03 eV for F (3%; 8 molecules; 0.01 eV in the final-state part alone). A line also depends on its structure: bonds 0.02 Å shorter moved one molecule's Hf 4f by 0.22 eV.", "second_code": "PySCF repeated the shifts on the same structures, also with a spherical hole that has no spin, but always in the line's own shell, and with the whole core relaxed. Its r²SCAN has all electrons, scalar relativity (X2C), and Dyall's triple-zeta basis, with its core functions on the hole's atom. That missed 84 of our check's measured shifts by 0.14 eV on average, or 7%, where VASP's r²SCAN missed them by 0.13.", "lines": [{"line": "Br 3d5/2", "atom": "Br1", "which_is": "Br bonded to 3 F", "atoms_like_it_with_itself": 1, "bond_lengths_ang": {"F": [1.74, 1.83, 1.83]}, "binding_energy_eV": {"r²SCAN": 82.06, "HSE06": 82.32, "RPBE": 81.77, "PBEsol": 81.82}, "shifts": [{"from": "free HBr's Br bonded to H", "eV": {"r²SCAN": 4.7, "HSE06": 4.96, "RPBE": 4.41, "PBEsol": 4.46}, "initial-state_part_in_r²SCAN_eV": 5.0, "final-state_part_in_r²SCAN_eV": -0.3}], "that_shift_in_PySCF": {"eV": {"r²SCAN": 4.57}}, "in_r²SCAN": {"bader_charge_without_and_with_the_hole_e": [1.53, 1.75]}}, {"line": "F 1s", "atom": "F2", "which_is": "F bonded to Br", "atoms_like_it_with_itself": 2, "bond_lengths_ang": {"Br": [1.83]}, "binding_energy_eV": {"r²SCAN": 691.93, "HSE06": 691.82, "RPBE": 691.83, "PBEsol": 692.02}, "shifts": [{"from": "free HF's F bonded to H", "eV": {"r²SCAN": -2.38, "HSE06": -2.49, "RPBE": -2.48, "PBEsol": -2.29}, "initial-state_part_in_r²SCAN_eV": 0.33, "final-state_part_in_r²SCAN_eV": -2.71}], "that_shift_in_PySCF": {"eV": {"r²SCAN": -2.35}}, "in_r²SCAN": {"bader_charge_without_and_with_the_hole_e": [-0.54, 0.07]}}, {"line": "F 1s", "atom": "F3", "which_is": "F bonded to Br", "atoms_like_it_with_itself": 1, "bond_lengths_ang": {"Br": [1.74]}, "binding_energy_eV": {"r²SCAN": 693.9, "HSE06": 693.95, "RPBE": 693.63, "PBEsol": 693.8}, "shifts": [{"from": "free HF's F bonded to H", "eV": {"r²SCAN": -0.41, "HSE06": -0.36, "RPBE": -0.68, "PBEsol": -0.51}, "initial-state_part_in_r²SCAN_eV": 2.09, "final-state_part_in_r²SCAN_eV": -2.5}], "that_shift_in_PySCF": {"eV": {"r²SCAN": -0.37}}, "in_r²SCAN": {"bader_charge_without_and_with_the_hole_e": [-0.45, 0.11]}}], "agreement_of_the_functionals": {"shifts_whose_sign_they_agree_on": 3, "shifts_whose_sign_they_disagree_on": 0, "their_mean_span": "0.36 eV, or 14% of the shifts' mean size"}, "structure": {"about": "In Å. The atoms with lines are numbered.", "atoms": ["Br1 0.00 0.00 0.00", "F2 -0.35 0.37 -1.75", "F3 -1.72 -0.17 0.20", "F 0.13 -0.39 1.78"]}, "run_times": ["a molecule's ground state and core hole in PySCF, in r²SCAN, 3 runs (4 atoms): 34 to 40 s each on 16 vCPUs (AMD EPYC, Intel Xeon)."]}